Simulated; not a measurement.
{"formula": "Ca2BiF", "space_group": "P4/nmm", "property": "band gap", "method": {"name": "HSE06, without phonons or spin–orbit coupling, but for the values that name the coupling", "program": "dft", "known_error": "In our tests on 56 compounds of Tl, Pb or Bi, HSE06 without spin–orbit coupling missed the measured gap by 0.5 eV on average, and was usually too wide."}, "notes": ["The change that spin–orbit coupling makes to the gap is from HSE06 made self-consistent with it.", "In our tests on 16 gaps under 4 eV, HSE06 with the coupling was 0.2 eV narrower than measured on average, and it can be 1 eV narrower in an ionic crystal.", "The remaining notes are on the crystal's structure and ground state.", "The ground state's two gaps alone don't show whether spin–orbit coupling has inverted the bands."], "values": {"band_gap_eV": 1.5, "gap_type": "indirect", "valence_top_at": "Z", "conduction_bottom_at": "Γ", "least_direct_gap_eV": 1.7, "least_direct_gap_at": "Z", "band_gap_with_spin_orbit_eV": 0.93, "least_direct_gap_with_spin_orbit_eV": 1.11}, "structure": {"origin_choice": 2, "cell": {"a": 4.678, "c": 8.857}, "sites": [["Ca", "2a", 0.75, 0.25, 0], ["Ca", "2c", 0.25, 0.25, 0.3498], ["Bi", "2c", 0.25, 0.25, 0.7162], ["F", "2c", 0.25, 0.25, 0.0825]], "relaxed_in": "r²SCAN", "starting_structure": "a calculated one from the Alexandria database"}, "ground_state": {"method": "r²SCAN", "program": "dft", "energy_above_hull_meV_per_atom": 63, "band_gap_eV": 1.08, "band_gap_with_spin_orbit_eV": 0.55, "magnetic_order": "none"}, "notes_on_the_results": {"notes": ["The remaining notes are on the crystal's structure and ground state.", "Another structure of this formula, one from Alexandria in space group P2_1/c, lies 49 meV per atom below the crystal."]}, "run_times": {"this_property": ["HSE06 single point with band energies (8 atoms, 72 k-points, bands at 1 k-point): 13 s on 16 vCPUs (AMD EPYC).", "HSE06+SOC single point (8 atoms, 72 k-points): 60 s on 16 vCPUs (AMD EPYC).", "Together these used 19 vCPU-minutes."]}}